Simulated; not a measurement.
{"material": "amorphous SiO₂/largely crystalline HfO₂ with an oxide layer of 75% Na and 25% Ta", "family": "dipole layers between amorphous silica and largely crystalline hafnia", "design": {"dopant": "Na", "codopant": "Ta", "share": 25}, "added_cations_1e14_per_cm2": {"Na": 5.44, "Ta": 1.81}, "method": "Learned potentials made this structure. NEP89 quenched the two films, and PET-MAD relaxed them, and then, with every mass set to 25 u, melted the middle of the stack at 5000 K, held it at 3200 K for 4.5 ps, cooled it to 1400 K in 9 ps and then to 100 K, and relaxed it. r²SCAN at 500 eV (PAW, Γ point, dipole correction) then relaxed it for up to 12 steps, towards 0.12 eV/Å. Atoms tagged 0 stayed where the potentials put them, and those tagged 2 moved as one body. The undoped stacks' and crystalline oxides' values were calculated beforehand in the DFT code, with the same PAW files. A threshold shift is the vacuum step of a blank, which is the same stack with a layer of HfO₂, less this stack's.", "check_against_measurements": "This method missed its check: for six elements, differences between mean shifts were 0.32 V off, where 0.25 was allowed and predicting no change gives 0.44. That supports a large change's direction, and not its size. The other quantities are unchecked. No measured shift was compared for Na.", "limits": "There is no silicon channel, gate metal or fixed charge, and the layer was put at the interface by hand. The potentials have no explicit long-range electrostatics. PET-MAD's energies favour large dipoles more than r²SCAN's do, so it probably exaggerates differences between layers. The slab's free faces can set its gap. The melt's height is fixed by an assumed volume for each oxide, which the added thickness mostly repeats.", "note": "This is one small glass. Its step scatters from glass to glass by 0.6 to 1.2 V, depending on the layer, so only the mean of many is a prediction. A state's shares are as the DFT code divides it among the atoms, and another division would give other shares.", "zero_of_the_shifts": "The blank only adds HfO₂ to HfO₂, which should shift nothing, yet its vacuum step lies 0.26 ± 0.05 V from that of the stack with no layer, for an unknown cause. So the zero of these shifts is unsure by about that much, and those from the blank were mostly more negative than the measured ones.", "threshold_shift_of_all_cells_V": {"mean": -1.334, "standard_error": 0.088, "cells": 127, "mean_from_the_stack_with_no_layer": -1.066}, "r2SCAN": {"vacuum_step_hafnia_less_silica_eV": 0.469, "slab_gap_eV": 3.572, "highest_filled_state_shares": {"O": 0.95, "Si": 0.0, "Hf": 0.05, "Na": 0.01, "Ta": 0.0}, "lowest_empty_state_shares": {"O": 0.34, "Si": 0.02, "Hf": 0.07, "Na": 0.01, "Ta": 0.57}, "threshold_shift_V": -2.095, "largest_force_left_eV_per_angstrom": 0.099, "dopants": {"Na": {"effective_coordination_number": 4.41, "oxygen_bond_angstrom": 2.404, "share_of_its_oxygens_on_Si": 0.41, "share_of_its_oxygens_on_Hf": 0.74}, "Ta": {"effective_coordination_number": 4.68, "oxygen_bond_angstrom": 1.908, "share_of_its_oxygens_on_Si": 0.33, "share_of_its_oxygens_on_Hf": 0.67}}, "Si_O_Si_bridges": 45, "oxygens_on_one_Si": 7, "O_O_bonds": 0}, "structure_from_the_learned_potentials": {"cell_angstrom": [10.5, 10.5, 29.0], "elements": "O Si O O O O O O O O O O O Si Si Si O O Si Si O O O O Si Si O Si Si O Si O Si O O O O Si O Si Si O O O Si O O O O O Si O O O O O O O Si O Si O Si O O Si Si Si Si O O O O Hf O O O Hf O O O Hf O O Hf O O Hf Hf O O Hf O O O O Hf O O O O Hf Hf O Hf O Hf Hf O Hf O O O Hf O O Hf O O Hf O O O Hf Hf O Hf O O O O Hf Hf O O Hf O O O O O Hf O O Na O Na O Ta O O Na Na O Ta O Na Na O O", "tags": "1001100011101111001100100000111001101100011111010110100111100001110011001211212221112211222111111221212222212112122211212211211122122112211122211111111111111111", "positions_angstrom": [[9.977, 7.245, 12.829], [8.002, 7.991, 6.278], [7.133, 3.147, 7.648], [7.901, 6.492, 9.672], [1.23, 6.331, 10.989], [8.863, 3.274, 5.741], [6.727, 7.056, 5.891], [1.797, 2.548, 8.728], [7.269, 9.788, 15.812], [4.598, 4.543, 12.943], [3.76, 6.511, 11.198], [3.029, 1.208, 6.813], [7.888, 6.9, 14.583], [7.631, 9.216, 11.157], [10.024, 2.274, 12.139], [3.118, 8.534, 14.192], [7.755, 9.486, 5.616], [6.931, 1.698, 5.392], [4.456, 5.034, 11.461], [4.003, 10.343, 11.938], [6.109, 5.636, 8.024], [7.339, 0.576, 7.752], [0.069, 2.848, 10.695], [2.779, 5.827, 8.629], [5.842, 5.8, 6.436], [6.678, 1.872, 8.519], [9.803, 2.257, 8.196], [6.895, 0.259, 6.193], [4.963, 9.01, 9.595], [2.022, 7.648, 13.363], [0.932, 7.473, 12.15], [10.271, 7.116, 8.409], [10.006, 3.238, 6.878], [2.51, 0.499, 11.876], [6.343, 2.619, 12.953], [5.298, 10.439, 6.195], [5.872, 5.139, 10.602], [6.774, 1.543, 11.738], [10.113, 4.796, 7.324], [2.876, 5.554, 7.029], [8.895, 7.682, 9.067], [6.926, 2.023, 10.106], [8.403, 2.403, 11.955], [6.441, 9.493, 10.082], [8.392, 6.813, 13.05], [10.492, 0.716, 12.326], [8.03, 8.326, 7.862], [3.2, 4.284, 10.665], [1.516, 6.285, 6.444], [7.481, 7.99, 12.243], [1.072, 10.481, 11.333], [4.183, 9.732, 8.361], [7.629, 0.088, 12.024], [0.881, 2.665, 6.229], [4.234, 6.1, 6.306], [0.94, 8.898, 11.391], [5.202, 0.861, 11.708], [3.935, 9.204, 10.798], [2.603, 5.781, 10.26], [3.01, 3.944, 6.836], [10.464, 6.344, 6.985], [6.355, 4.455, 5.621], [4.367, 0.51, 7.399], [10.222, 3.212, 13.39], [0.677, 0.47, 9.827], [6.278, 6.238, 9.469], [2.219, 2.569, 7.148], [7.271, 3.165, 6.036], [0.436, 2.003, 9.358], [5.268, 7.469, 9.324], [9.401, 7.14, 5.979], [5.075, 1.674, 8.301], [6.566, 4.361, 14.951], [9.177, 10.114, 23.18], [0.606, 7.585, 19.983], [8.33, 3.876, 17.377], [5.676, 8.65, 21.787], [9.141, 3.829, 19.227], [2.177, 0.873, 21.6], [2.178, 3.398, 21.789], [7.427, 0.907, 23.556], [7.768, 5.617, 16.268], [0.968, 0.43, 18.809], [7.196, 7.545, 19.936], [7.426, 7.532, 22.077], [3.925, 6.158, 23.548], [3.243, 2.168, 14.217], [1.937, 2.36, 18.845], [2.177, 10.115, 23.182], [3.928, 8.966, 23.608], [9.175, 0.868, 21.598], [8.116, 3.656, 13.689], [6.06, 0.837, 18.105], [8.955, 1.336, 17.516], [3.772, 1.978, 19.924], [8.854, 6.807, 17.388], [7.091, 1.045, 16.404], [3.927, 0.908, 23.552], [2.177, 8.648, 21.79], [8.277, 1.986, 14.95], [5.678, 6.124, 21.595], [5.679, 2.23, 19.396], [3.927, 2.283, 22.081], [9.177, 3.393, 21.792], [5.677, 4.867, 23.177], [7.424, 3.718, 23.607], [3.925, 7.534, 22.079], [9.602, 0.506, 19.268], [7.426, 8.966, 23.604], [9.77, 2.782, 16.175], [3.961, 6.941, 19.824], [0.428, 3.715, 23.607], [10.457, 5.358, 19.105], [5.678, 10.116, 23.18], [9.178, 8.645, 21.789], [0.424, 6.156, 23.557], [9.163, 7.094, 19.351], [5.463, 4.096, 18.851], [9.18, 6.117, 21.596], [2.036, 6.058, 19.447], [2.171, 6.122, 21.598], [3.927, 3.717, 23.607], [2.857, 1.554, 17.118], [4.064, 6.171, 16.505], [0.426, 7.528, 22.082], [9.262, 4.612, 15.237], [5.878, 5.938, 19.496], [3.944, 4.431, 15.664], [0.427, 8.964, 23.608], [7.426, 6.159, 23.548], [2.525, 4.234, 19.167], [2.176, 4.866, 23.18], [7.426, 2.28, 22.082], [0.14, 2.488, 19.966], [5.896, 6.394, 17.334], [0.427, 2.28, 22.081], [5.677, 3.4, 21.786], [9.067, 9.181, 18.992], [5.491, 1.865, 15.491], [2.42, 6.531, 17.463], [5.679, 0.874, 21.6], [9.177, 4.865, 23.181], [0.425, 0.905, 23.552], [0.562, 1.339, 15.341], [0.419, 5.694, 16.718], [8.952, 8.797, 10.253], [6.947, 8.932, 18.058], [7.812, 5.227, 19.603], [4.918, 3.307, 14.47], [8.18, 5.324, 12.473], [4.051, 7.544, 15.061], [8.357, 4.235, 10.399], [2.316, 9.517, 19.707], [4.162, 9.446, 13.306], [2.364, 1.068, 15.442], [2.416, 9.66, 15.137], [6.206, 8.519, 14.372], [9.207, 10.365, 14.348], [0.633, 3.26, 17.471], [7.67, 2.327, 19.957]]}, "structure_after_r2SCAN": {"cell_angstrom": [10.5, 10.5, 29.0], "elements": "O Si O O O O O O O O O O O Si Si Si O O Si Si O O O O Si Si O Si Si O Si O Si O O O O Si O Si Si O O O Si O O O O O Si O O O O O O O Si O Si O Si O O Si Si Si Si O O O O Hf O O O Hf O O O Hf O O Hf O O Hf Hf O O Hf O O O O Hf O O O O Hf Hf O Hf O Hf Hf O Hf O O O Hf O O Hf O O Hf O O O Hf Hf O Hf O O O O Hf Hf O O Hf O O O O O Hf O O Na O Na O Ta O O Na Na O Ta O Na Na O O", "tags": "1001100011101111001100100000111001101100011111010110100111100001110011001211212221112211222111111221212222212112122211212211211122122112211122211111111111111111", "positions_angstrom": [[10.043, 7.325, 12.815], [8.002, 7.991, 6.278], [7.133, 3.147, 7.648], [7.908, 6.495, 9.66], [1.278, 6.382, 10.989], [8.863, 3.274, 5.741], [6.727, 7.056, 5.891], [1.797, 2.548, 8.728], [7.414, 9.89, 15.774], [4.658, 4.619, 12.95], [3.809, 6.54, 11.169], [3.029, 1.208, 6.813], [7.975, 6.992, 14.567], [7.666, 9.259, 11.136], [10.078, 2.33, 12.122], [3.209, 8.6, 14.186], [7.755, 9.486, 5.616], [6.931, 1.698, 5.392], [4.486, 5.059, 11.464], [4.058, 10.414, 11.921], [6.109, 5.636, 8.024], [7.339, 0.576, 7.752], [0.091, 2.883, 10.66], [2.779, 5.827, 8.629], [5.842, 5.8, 6.436], [6.678, 1.872, 8.519], [9.803, 2.257, 8.196], [6.895, 0.259, 6.193], [4.994, 9.03, 9.595], [2.109, 7.72, 13.347], [1.004, 7.534, 12.153], [10.271, 7.116, 8.409], [10.006, 3.238, 6.878], [2.565, 0.565, 11.814], [6.396, 2.675, 12.946], [5.298, 10.439, 6.195], [5.892, 5.142, 10.586], [6.831, 1.602, 11.739], [10.113, 4.796, 7.324], [2.876, 5.554, 7.029], [8.895, 7.682, 9.067], [6.968, 2.062, 10.087], [8.453, 2.448, 11.949], [6.479, 9.515, 10.048], [8.462, 6.884, 13.038], [10.55, 0.772, 12.312], [8.03, 8.326, 7.862], [3.216, 4.311, 10.684], [1.516, 6.285, 6.444], [7.531, 8.039, 12.222], [1.118, 10.529, 11.317], [4.183, 9.732, 8.361], [7.672, 0.137, 11.979], [0.881, 2.665, 6.229], [4.234, 6.1, 6.306], [1.008, 8.947, 11.374], [5.253, 0.929, 11.67], [3.994, 9.242, 10.81], [2.636, 5.805, 10.267], [3.01, 3.944, 6.836], [10.464, 6.344, 6.985], [6.355, 4.455, 5.621], [4.367, 0.51, 7.399], [10.31, 3.315, 13.32], [0.682, 0.479, 9.808], [6.284, 6.248, 9.466], [2.219, 2.569, 7.148], [7.271, 3.165, 6.036], [0.436, 2.008, 9.352], [5.294, 7.492, 9.301], [9.401, 7.14, 5.979], [5.075, 1.674, 8.301], [6.67, 4.448, 14.946], [9.354, 10.273, 23.122], [0.776, 7.748, 19.919], [8.525, 4.026, 17.37], [5.854, 8.809, 21.729], [9.299, 4.006, 19.249], [2.354, 1.032, 21.542], [2.355, 3.557, 21.731], [7.605, 1.066, 23.498], [7.9, 5.722, 16.271], [1.088, 0.587, 18.782], [7.361, 7.702, 19.863], [7.603, 7.69, 22.019], [4.103, 6.317, 23.49], [3.369, 2.229, 14.19], [2.106, 2.498, 18.791], [2.355, 10.274, 23.124], [4.105, 9.125, 23.55], [9.352, 1.026, 21.539], [8.204, 3.734, 13.689], [6.221, 0.955, 18.085], [9.087, 1.47, 17.463], [3.937, 2.14, 19.854], [9.013, 6.932, 17.328], [7.236, 1.14, 16.38], [4.105, 1.067, 23.494], [2.355, 8.807, 21.732], [8.417, 2.083, 14.925], [5.855, 6.283, 21.537], [5.85, 2.364, 19.368], [4.104, 2.442, 22.023], [9.354, 3.552, 21.734], [5.854, 5.026, 23.119], [7.601, 3.876, 23.549], [4.103, 7.693, 22.021], [9.722, 0.67, 19.248], [7.603, 9.124, 23.546], [9.918, 2.898, 16.166], [4.135, 7.092, 19.755], [0.606, 3.874, 23.549], [10.621, 5.516, 19.041], [5.855, 10.275, 23.122], [9.356, 8.804, 21.731], [0.602, 6.315, 23.499], [9.336, 7.258, 19.292], [5.65, 4.236, 18.818], [9.358, 6.276, 21.538], [2.2, 6.212, 19.403], [2.349, 6.281, 21.54], [4.105, 3.876, 23.548], [3.015, 1.624, 17.08], [4.208, 6.261, 16.485], [0.604, 7.687, 22.024], [9.358, 4.702, 15.18], [6.038, 6.101, 19.453], [4.044, 4.507, 15.68], [0.605, 9.123, 23.55], [7.604, 6.318, 23.49], [2.663, 4.39, 19.102], [2.354, 5.025, 23.122], [7.603, 2.439, 22.024], [0.318, 2.666, 19.906], [6.051, 6.517, 17.28], [0.605, 2.438, 22.023], [5.854, 3.559, 21.728], [9.223, 9.345, 18.931], [5.616, 1.95, 15.487], [2.583, 6.69, 17.412], [5.857, 1.033, 21.542], [9.354, 5.024, 23.122], [0.602, 1.064, 23.494], [0.69, 1.431, 15.305], [0.585, 5.795, 16.683], [8.979, 8.817, 10.225], [7.119, 9.04, 17.98], [7.967, 5.388, 19.583], [5.016, 3.387, 14.484], [8.245, 5.403, 12.451], [4.172, 7.603, 15.012], [8.344, 4.264, 10.426], [2.427, 9.635, 19.634], [4.231, 9.536, 13.294], [2.483, 1.136, 15.422], [2.504, 9.714, 15.134], [6.31, 8.625, 14.361], [9.41, 10.415, 14.488], [0.861, 3.387, 17.35], [7.86, 2.447, 19.9]]}, "run_times": ["melt and quench of 2 cells with the learned potential PET-MAD, 64 runs (160 atoms): 1,994 to 6,026 s each on 4 vCPUs (AMD EPYC, Intel Xeon).", "r²SCAN relaxation, 127 runs (160 atoms): 106 to 1,113 s each on 16 vCPUs (AMD EPYC, Intel Xeon).", "HSE06 single point, 4 runs (160 atoms): 590 to 739 s each on 16 vCPUs (AMD EPYC, Intel Xeon)."]}